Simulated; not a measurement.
{"formula": "KNaThCl6", "space_group": "P-31c", "property": "Bader charges", "method": {"name": "r²SCAN+rVV10, with Bader's analysis of the density", "program": "our DFT code", "known_error": "In our tests on over 100 crystals, our DFT code's and VASP's mean charges of an element differed by 0.01 e in the median, and by about 0.3 e at most, in perchlorates, where our DFT code's match a calculation with all the electrons."}, "notes": ["A Bader charge is not an oxidation state: in a salt it's usually smaller, and in an alloy it also counts how the atoms share the space.", "Our own script averages the atoms' charges, and gives any maximum of the density on a bond between two like atoms of a non-metal or metalloid to those atoms.", "The values leave out spin–orbit coupling.", "The remaining notes are on the crystal's structure and ground state.", "The gap of a halide in r²SCAN+rVV10 is typically 25 to 35% too narrow, by our tests."], "structure": {"cell": {"a": 7.111, "c": 12.913}, "sites": [["K", "2b", 0, 0, 0], ["Na", "2c", "1/3", "2/3", 0.25], ["Th", "2d", "2/3", "1/3", 0.25], ["Cl", "12i", 0.0089, 0.3679, 0.6321]], "relaxed_in": "r²SCAN+rVV10", "starting_structure": "a calculated one from the Alexandria database"}, "values": {"mean_charges_e": {"K": 0.88, "Na": 0.88, "Th": 2.63, "Cl": -0.73}, "mean_basin_volumes_Å3": {"K": 21.8, "Na": 9.1, "Th": 20.1, "Cl": 37.3}}, "ground_state": {"method": "r²SCAN+rVV10", "program": "our DFT code", "energy_above_hull_meV_per_atom": 47, "magnetic_order": "none"}, "notes_on_the_results": {"notes": ["The basins leave out 3% of the cell, where the density is under 0.001 electrons per bohr³."]}, "run_times": {"this_property": ["Our DFT code, r²SCAN+rVV10 single point with Bader charges (18 atoms, 75 k-points): 7 s on 16 vCPUs (AMD EPYC)."]}}